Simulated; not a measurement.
{"formula": "BiN2F3", "space_group": "P2_1/m", "property": "Bader charges", "method": {"name": "r²SCAN+rVV10, with Bader's analysis of the density", "program": "our DFT code", "known_error": "In our tests on over 100 crystals, our DFT code's and VASP's mean charges of an element differed by 0.01 e in the median, and by about 0.3 e at most, in perchlorates, where our DFT code's match a calculation with all the electrons."}, "notes": ["A Bader charge is not an oxidation state: in a salt it's usually smaller, and in an alloy it also counts how the atoms share the space.", "Our own script averages the atoms' charges, and gives any maximum of the density on a bond between two like atoms of a non-metal or metalloid to those atoms.", "The values leave out spin–orbit coupling.", "The remaining notes are on the crystal's structure and ground state.", "Without spin–orbit coupling, the gap in r²SCAN+rVV10 of a compound of Pb, Bi or Po can be far wider than the real one, as it is in PbTe and Bi₂Te₃.", "With spin–orbit coupling a gap in r²SCAN+rVV10 is usually too narrow, so it needn't be nearer the real one than the gap without."], "caution": "The crystal's structure or ground state is in some doubt; see the notes after the results.", "values": {"mean_charges_e": {"Bi": 2.24, "N": 0.0, "F": -0.75}, "mean_basin_volumes_Å3": {"Bi": 19.2, "N": 17.6, "F": 16.0}}, "structure": {"cell": {"a": 4.421, "b": 7.145, "c": 6.659, "beta": 86.03}, "sites": [["Bi", "2e", -0.0869, 0.25, 0.0629], ["N", "2e", 0.257, 0.25, 0.4631], ["N", "2e", 0.4801, 0.25, 0.5246], ["F", "2e", 0.399, 0.25, -0.0042], ["F", "4f", -0.0654, 0.0556, 0.8206]], "relaxed_in": "r²SCAN+rVV10", "starting_structure": "a calculated one from the Alexandria database"}, "ground_state": {"method": "r²SCAN+rVV10", "program": "our DFT code", "energy_above_hull_meV_per_atom": 102, "magnetic_order": "none"}, "notes_on_the_results": {"notes": ["The basins leave out 3% of the cell, where the density is under 0.001 electrons per bohr³.", "The remaining notes are on the crystal's structure and ground state.", "The crystal's relaxation moved far from the starting structure."]}, "run_times": {"this_property": ["Our DFT code, r²SCAN+rVV10 single point with Bader charges (12 atoms, 200 k-points): 9 s on 16 vCPUs (AMD EPYC)."]}}